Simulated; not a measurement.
{"formula": "Ba2EuSbO6", "space_group": "Fm-3m", "property": "magnetic order and moments", "units": {"net spin moment": "μB per formula unit", "spin moment of Eu": "μB"}, "notes": ["An atom's calculated moment is the spin within a sphere whose radius is about 0.4 of its shortest bond. That isn't what is measured: in an ionic crystal it leaves out part of the ion's spin, a tenth in one test. So no difference from a measured moment is worked out.", "The measured volume is a single paper's, mostly at room temperature, and other papers' can differ from it by 1 or 2%.", "A ground state's magnetic order is among collinear orders.", "A ground state's net spin moment is of the spins alone.", "A ground state's spin moment of Eu is of the spin within an atomic sphere.", "A hybrid's magnetic order is among a few collinear orders from r²SCAN's search.", "The starting structure is a measured one from the Crystallography Open Database, with 10 atoms in the primitive cell.", "Each ground state has the lowest of a few collinear magnetic orders, which needn't be the real crystal's.", "A method without structure_from relaxed the crystal itself. Its time sums all of its runs on this crystal, with any search of magnetic orders. A method with structure_from starts from that ground state, whose runs its time leaves out, and so does one with relaxed_again_from, which then relaxes the crystal by its own method. Runs on elements and free atoms, which many crystals share, are mostly left out too. Machines differ, so like runs' times can differ severalfold. K-points are counted before symmetry."], "notes_on_several_methods": [{"methods": ["LDA", "BLYP", "PBE", "PBEsol", "revPBE", "RPBE", "PBE+D3", "revPBE+D3"], "note": "The ground state's runs didn't search the filling of the open d or f shell, so a state of lower energy, perhaps with a gap, may have been missed."}], "calculated": {"the local density approximation": [{"method": "LDA", "program": "dft", "values": {"magnetic order": "ferromagnetic", "net spin moment": 6.0, "spin moment of Eu": 5.86}, "volume_above_measured_percent": -3.2, "vCPU_hours": 0.54, "longest_run": "LDA single point (40 atoms, 256 k-points, spin-polarised): 25 s on 16 vCPUs (AMD EPYC)"}], "GGAs": [{"method": "BLYP", "program": "dft", "values": {"magnetic order": "ferromagnetic", "net spin moment": 6.0, "spin moment of Eu": 5.96}, "volume_above_measured_percent": 7.1, "vCPU_hours": 2.1, "longest_run": "BLYP relaxation (40 atoms, 72 k-points, spin-polarised, 10 steps): 2.5 min on 16 vCPUs (AMD EPYC)"}, {"method": "PBE", "program": "dft", "values": {"magnetic order": "ferromagnetic", "net spin moment": 6.0, "spin moment of Eu": 5.94}, "volume_above_measured_percent": 3.6, "vCPU_hours": 2.4, "longest_run": "PBE relaxation (40 atoms, 100 k-points, spin-polarised, 4 steps): 4.1 min on 16 vCPUs (AMD EPYC)"}, {"method": "PBEsol", "program": "dft", "values": {"magnetic order": "ferromagnetic", "net spin moment": 6.0, "spin moment of Eu": 5.9}, "volume_above_measured_percent": -0.4, "vCPU_hours": 0.69, "longest_run": "PBEsol relaxation (40 atoms, 256 k-points, spin-polarised, 4 steps): 61 s on 16 vCPUs (Intel Xeon)"}, {"method": "revPBE", "program": "dft", "values": {"magnetic order": "ferromagnetic", "net spin moment": 6.0, "spin moment of Eu": 5.97}, "volume_above_measured_percent": 5.9, "vCPU_hours": 1.6, "longest_run": "revPBE relaxation (40 atoms, 100 k-points, spin-polarised, 4 steps): 2.7 min on 16 vCPUs (AMD EPYC)"}, {"method": "RPBE", "program": "dft", "values": {"magnetic order": "ferromagnetic", "net spin moment": 6.0, "spin moment of Eu": 5.98}, "volume_above_measured_percent": 6.8, "vCPU_hours": 1.9, "longest_run": "RPBE relaxation (40 atoms, 100 k-points, spin-polarised, 4 steps): 4.0 min on 16 vCPUs (Intel Xeon)"}], "GGAs with dispersion forces": [{"method": "PBE+D3", "program": "dft", "values": {"magnetic order": "ferromagnetic", "net spin moment": 6.0, "spin moment of Eu": 5.92}, "volume_above_measured_percent": 1.6, "vCPU_hours": 1.4, "longest_run": "PBE+D3 relaxation (40 atoms, 100 k-points, spin-polarised, 4 steps): 2.9 min on 16 vCPUs (AMD EPYC)"}, {"method": "revPBE+D3", "program": "dft", "qualified_as": {"magnetic order": "undecided", "net spin moment": "in its own antiferromagnetic order"}, "caution": "Some of these results are doubtful; see the notes after them.", "values": {"magnetic order": "antiferromagnetic", "net spin moment": 0.0, "spin moment of Eu": 5.93}, "volume_above_measured_percent": 1.7, "vCPU_hours": 3.8, "longest_run": "revPBE+D3 relaxation (40 atoms, 100 k-points, spin-polarised, 4 steps): 7.2 min on 16 vCPUs (Intel Xeon)", "notes_on_the_results": {"notes": ["In our runs on such 4f spins, the parallel order and the best opposed one mostly lie within a few meV, so a difference this large probably comes from another filling of the 4f orbitals. It isn't counted as a coupling of the spins, and the order is in doubt."]}}], "meta-GGAs": [{"method": "r²SCAN", "program": "dft", "qualified_as": {"magnetic order": "undecided"}, "values": {"magnetic order": "ferromagnetic", "net spin moment": 6.0, "spin moment of Eu": 5.9}, "volume_above_measured_percent": 0.9, "vCPU_hours": 1.1, "longest_run": "r²SCAN single point (20 atoms, 64 k-points, spin-polarised, light settings): 63 s on 4 vCPUs (AMD EPYC)"}, {"method": "r²SCAN+D3", "program": "dft", "qualified_as": {"magnetic order": "undecided"}, "values": {"magnetic order": "ferromagnetic", "net spin moment": 6.0, "spin moment of Eu": 5.89}, "volume_above_measured_percent": 0.0, "vCPU_hours": 1.5, "longest_run": "r²SCAN+D3 relaxation (20 atoms, 108 k-points, spin-polarised, 7 steps): 69 s on 16 vCPUs (AMD EPYC)"}, {"method": "r²SCAN+D4", "program": "dft", "qualified_as": {"magnetic order": "undecided"}, "values": {"magnetic order": "ferromagnetic", "net spin moment": 6.0, "spin moment of Eu": 5.89}, "volume_above_measured_percent": 0.3, "vCPU_hours": 1.5, "longest_run": "r²SCAN+D4 relaxation (20 atoms, 108 k-points, spin-polarised, 7 steps): 2.1 min on 16 vCPUs (AMD EPYC)"}, {"method": "r²SCAN+rVV10", "program": "dft", "qualified_as": {"magnetic order": "undecided"}, "values": {"magnetic order": "ferromagnetic", "net spin moment": 6.0, "spin moment of Eu": 5.89}, "volume_above_measured_percent": -0.1, "vCPU_hours": 1.3, "longest_run": "r²SCAN+rVV10 single point (20 atoms, 49 k-points, spin-polarised, light settings): 2.1 min on 4 vCPUs (AMD EPYC)"}], "hybrid functionals": [{"method": "B3LYP", "program": "dft", "qualified_as": {"net spin moment": "in its own antiferromagnetic order"}, "values": {"magnetic order": "antiferromagnetic", "net spin moment": 0.0, "spin moment of Eu": 5.87}, "volume_above_measured_percent": 3.2, "vCPU_hours": 5.1, "longest_run": "B3LYP single point (20 atoms, 32 k-points, spin-polarised): 5.5 min on 16 vCPUs (AMD EPYC)"}, {"method": "HSE06", "program": "dft", "qualified_as": {"net spin moment": "in its own antiferromagnetic order"}, "values": {"magnetic order": "antiferromagnetic", "net spin moment": 0.0, "spin moment of Eu": 5.87}, "volume_above_measured_percent": 0.0, "vCPU_hours": 5.0, "longest_run": "HSE06 single point (20 atoms, 32 k-points, spin-polarised): 5.5 min on 16 vCPUs (AMD EPYC)"}, {"method": "HSE06+D3", "program": "dft", "values": {"magnetic order": "ferromagnetic", "net spin moment": 6.0, "spin moment of Eu": 5.85}, "volume_above_measured_percent": -2.7, "vCPU_hours": 16, "longest_run": "HSE06+D3 relaxation (20 atoms, 32 k-points, spin-polarised, 5 steps): 30 min on 16 vCPUs (AMD EPYC)"}, {"method": "HSEsol", "program": "dft", "qualified_as": {"magnetic order": "undecided"}, "values": {"magnetic order": "ferromagnetic", "net spin moment": 6.0, "spin moment of Eu": 5.85}, "volume_above_measured_percent": -2.3, "vCPU_hours": 13, "longest_run": "HSEsol relaxation (20 atoms, 32 k-points, spin-polarised, 6 steps): 17 min on 16 vCPUs (AMD EPYC)"}, {"method": "PBE0", "program": "dft", "qualified_as": {"net spin moment": "in its own antiferromagnetic order"}, "values": {"magnetic order": "antiferromagnetic", "net spin moment": 0.0, "spin moment of Eu": 5.87}, "volume_above_measured_percent": 0.0, "vCPU_hours": 5.8, "longest_run": "PBE0 single point (20 atoms, 32 k-points, spin-polarised): 5.2 min on 16 vCPUs (AMD EPYC)"}, {"method": "r²SCAN0", "program": "dft", "qualified_as": {"magnetic order": "undecided"}, "values": {"magnetic order": "ferromagnetic", "net spin moment": 6.0, "spin moment of Eu": 5.88}, "volume_above_measured_percent": -0.9, "vCPU_hours": 5.7, "longest_run": "r²SCAN0 single point (20 atoms, 32 k-points, spin-polarised): 5.7 min on 16 vCPUs (AMD EPYC)"}, {"method": "r²SCANh", "program": "dft", "qualified_as": {"net spin moment": "in its own antiferromagnetic order"}, "values": {"magnetic order": "antiferromagnetic", "net spin moment": 0.0, "spin moment of Eu": 5.89}, "volume_above_measured_percent": -0.1, "vCPU_hours": 5.3, "longest_run": "r²SCANh single point (20 atoms, 32 k-points, spin-polarised): 7.3 min on 16 vCPUs (AMD EPYC)"}]}, "notes_on_the_results": {"notes_on_several_methods": [{"methods": ["BLYP", "revPBE+D3", "B3LYP", "HSE06", "HSE06+D3", "PBE0", "r²SCANh"], "note": "Its relaxed structure has space group C2/m."}]}}